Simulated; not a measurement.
{"formula": "C6H9CdCl2N3S", "space_group": "P-1", "property": "effective masses", "method": {"name": "r²SCAN+rVV10 without spin–orbit coupling or phonons, as the bare bands' conductivity masses, averaged over each edge's carriers at 300 K", "program": "The DFT code and BoltzTraP2 26.3.1"}, "notes": ["A carrier's mass is the harmonic mean over directions.", "The distance to the next band is the least at one k-point, among the states within 0.1 eV of the edge.", "A density-of-states mass gives the effective density of states at 300 K, and can lie under the conductivity mass where a band isn't parabolic.", "Values are capped at 50 mₑ. A heavier mass is only rough, and the interpolation's noise can make it far too light.", "Coordinates of k are in the reciprocal axes of the conventional cell.", "The remaining notes are on the crystal's structure and ground state.", "In a crystal of molecules, the gap in r²SCAN+rVV10 was typically 35 to 45% narrower than by G₀W₀ in our tests."], "caution": "Some of these results are doubtful; see the notes after them.", "values": {"electron_mass_mₑ": 7.8, "electron_masses_by_direction_mₑ": {"at 15° from [1−11]": 4.6, "at 24° from [011]": 7.6, "at 20° from a": 28}, "electron_density_of_states_mass_mₑ": 5.3, "effective_density_of_conduction_states_at_300_K_per_cm3": 3.1e+20, "conduction_bottom_at": "zone-boundary point k = (0, 0.5, −0.5)", "distance_to_the_next_conduction_band_eV": 0.01, "hole_mass_mₑ": 16, "hole_masses_by_direction_mₑ": {"at 6° from [1−10]": 6.0, "at 17° from [110]": "over 50", "at 10° from the normal to the ab plane": "over 50"}, "hole_density_of_states_mass_mₑ": 14, "effective_density_of_valence_states_at_300_K_per_cm3": 1.3e+21, "valence_top_at": "Γ", "distance_to_the_next_valence_band_eV": 0.01}, "structure": {"cell": {"a": 7.62, "b": 8.634, "c": 8.714, "alpha": 89.52, "beta": 110.79, "gamma": 103.81}, "sites": [["Cd", "2i", 0.2157, 0.0948, 0.1886], ["C", "2i", 0.2068, 0.3845, 0.7794], ["C", "2i", 0.2345, 0.3836, 0.6198], ["C", "2i", 0.2369, 0.5052, 0.5181], ["C", "2i", 0.2588, 0.4454, 0.3776], ["C", "2i", 0.2689, 0.5285, 0.2302], ["C", "2i", 0.2672, 0.1021, 0.587], ["N", "2i", 0.2553, 0.2548, 0.5391], ["N", "2i", 0.2684, 0.2947, 0.3903], ["N", "2i", 0.3132, 0.0806, 0.7446], ["H", "2i", 0.0987, 0.279, 0.7872], ["H", "2i", 0.1238, 0.5142, 0.1374], ["H", "2i", 0.1599, 0.4914, 0.7935], ["H", "2i", 0.2264, 0.6239, 0.5439], ["H", "2i", 0.3315, 0.6567, 0.2622], ["H", "2i", 0.329, 0.9707, 0.7822], ["H", "2i", 0.3593, 0.1689, 0.8369], ["H", "2i", 0.3412, 0.3911, 0.8844], ["H", "2i", 0.3538, 0.4794, 0.1747], ["S", "2i", 0.2242, 0.947, 0.4496], ["Cl", "2i", 0.0942, 0.8318, 0.993], ["Cl", "2i", 0.5061, 0.2202, 0.1226]], "relaxed_in": "r²SCAN+rVV10", "starting_structure": "a measured one from the Crystallography Open Database"}, "ground_state": {"method": "r²SCAN+rVV10", "program": "dft", "energy_above_hull_meV_per_atom": 221, "magnetic_order": "none"}, "notes_on_the_results": {"notes": ["Holes, whose edge lies at Γ: 6.02 mₑ at 6° from [1−10], 75 at 17° from [110] and 89 at 10° from the normal to the ab plane, with a harmonic mean of 15.7. Their density-of-states mass, with all bands and valleys, is 13.8 mₑ. At the edge's own wavevector, the next band lies 0.12 eV lower. Among the states within 0.1 eV of the edge, that vertical distance falls to about 0.01 eV.", "HSE06 puts the valence top at zone-boundary point k = (0, 0, 0.5), so the holes' masses may differ from these."], "on_the_method": {"known_error": "We have no test on crystals of molecules or on bands as narrow as its electrons' and holes', whose masses depend strongly on the functional, and whose real carriers often hop as small polarons."}}, "run_times": {"this_property": ["r²SCAN+rVV10 single point with band energies, 6 runs (44 atoms, 3×3×3 k-mesh): from 7 s (bands at 1 k-point) to 51 s (bands at 302 k-points) on 16 vCPUs, summing to 2.6 min.", "BoltzTraP2, band interpolation and Boltzmann transport (44 atoms, 8 bands, 384 irreducible k-points): 7 s on 4 vCPUs (AMD EPYC).", "Together these used 42 vCPU-minutes."]}}